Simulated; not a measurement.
{"film": "amorphous In₂O₃", "defect": "two H in an oxygen vacancy", "method": "Plane-wave PAW DFT in VASP 6.6.1, with the potentials In_d, Ga_d_GW, Zn, O and H, at 450 eV, in a periodic amorphous cell of about 72 metal atoms, made self-consistent at the one k-point (¼, ¼, ¼). Each run begins with a rough one in PBEsol, which in a charged cell gives a BRMIX warning, as it starts from neutral atoms. Every run is a single point at a structure that r²SCAN relaxed in our DFT code, in a cell that a learned potential had quenched. A defect's structure is a minimum from a search about one site. It needn't be the lowest there, nor its charge the stable one. The cell has one defect for about 100 O, and a uniform background cancels any charge. Its O are matched to the perfect film's by the least movement, which also names any vacant site, and a distance from the defect is from the nearest of that site and its H. r²SCAN and LAK are meta-GGAs, and HSE06 is a screened hybrid. A shift is a core electron's binding energy, as XPS sees it, less its element's mean in the perfect cell. An initial-state shift has no hole, and is that of the depth of r²SCAN's 1s level, for the metals too. A shift with the hole comes from the cost in total energy of taking an electron from one atom's O 1s, In 3d, Ga 2p or Zn 2p shell and out of the cell, while the valence electrons relax, without spin, and the atoms and the other core electrons are held. That cost less the 1s level's depth is set against its mean over eight O, or two atoms of that metal, drawn at random from the perfect cell, and the difference is added to the initial-state shift. A defect's cell is aligned with the perfect one on the levels of the half of the atoms that lie furthest from the defect. The atoms described are any hydroxyl's O, the nearest metal to any H on metal and, where electrons are trapped, the nearby metal or pair of metals whose spheres gain most s electrons in r²SCAN. Beside an H, those must also match the metals that hold the electrons in our DFT code. If that leaves no O or no metal, the most changed one is added, which is that within 4 Å whose 1s level the defect moves most, up or down. In, Ga and Zn count as bonded to O within 2.65, 2.35 and 2.5 Å, and to H within 2.45, 2.2 and 2.25, and H to O within 1.3.", "film's_making": "The film is modelled by 7 cubic, periodic and stoichiometric cells of 180 atoms, with no surface and no hydrogen of their own. A learned potential cooled each from a melt, at 30 K/ps from 1,900 to 700 K, at no pressure. Most compositions were cooled more slowly, but those like this one then tend to crystallise. 5 more of this film's cells were dropped for beginning to crystallise. r²SCAN relaxed the cells to zero pressure, though a cube keeps a shear stress of about 1 GPa, and aged them: it put a vacancy (neutral, and +2) or a proton at each O, or a hydride beside each metal atom, relaxed, undid that and relaxed again, and kept any form that was over 0.04 eV lower with no O–O or metal–metal bond. A wider search can still find lower ones. A sputtered or ALD film isn't made so, and its structure may differ.", "known_errors": "An initial-state shift can have the wrong sign beside a defect: in our first 450 or so defects, r²SCAN's hole added 0.4 to 1.0 eV at a hydroxyl, and took 0.3 to 1.0 eV from a metal with trapped electrons, 0.2 ± 0.1 from a hydride's metal and 0.1 ± 0.2 from an O beside a vacancy. Beside a charged defect that was alone, with no free carriers, the shifts would be roughly 0.2 eV higher for each positive charge and lower for each negative one, which can be 100% of them, and that isn't added. The few drawn atoms leave the zero of the shifts with a hole unsure by about 0.04 eV, or 8% of a shift of 0.5 eV. In five defects' cells, a cutoff of 600 eV or four k-points moved r²SCAN's shifts by at most 0.01 eV, or 2% of their mean size. Between gases, such shifts were within about 5% of those of PySCF with all electrons, though each metal had only two or three gases. No larger cell was tried, and no second code has repeated a film.", "lab_check": "Against hydroxyls' measured O 1s shifts in eight crystalline hydroxides and oxyhydroxides, r²SCAN's were 14% (0.16 eV) off on average, mostly too small, which passes our bar of 25%. LAK's and HSE06's were 12% off. In amorphous InGaZnO₄, ZnGa₂O₄ and ZnAl₂O₄, seven separations of O 1s from a metal's line, less the same in that metal's own oxide, were 92% (0.23 eV) off in r²SCAN, which misses that bar, though the sources themselves scatter by 0.1 to 0.3 eV. The shifts of metal–metal bonds in GaSe and InSe had the right sign and were 33% too small, but are too few for a test. No shift at a vacancy or a hydride was checked.", "series": "XPS shifts: pairs of H in oxygen vacancies in amorphous In₂O₃", "cell": {"name": "cell 6, site 162", "atoms_with_no_defect": "In72 O108", "side_Å": 13.45, "film's_density_g/cm³": 6.77}, "charge": "+2", "hydrogen_is": "one H on metal and a hydroxyl", "metals_about_the_vacant_site_in_the_perfect_film": "In4", "atoms_within_4_Å_of_the_defect_or_described_below,_by_their_numbers_in_this_cell,_xyz_in_Å": "the vacant site: 0.03 0.18 0.28; H 179: 0.00 0.00 0.00; H 180: -0.77 1.68 1.80; O 162: -0.19 2.45 2.04; O 112: -1.81 0.48 2.46; In 53: 1.32 -0.50 -1.14; In 18: -1.68 0.41 -1.25; In 17: -1.24 -1.32 1.64; In 50: -0.58 1.12 4.14; O 90: -2.43 1.96 -0.06; In 28: -1.37 4.21 1.66; In 40: 1.85 1.76 1.81; O 122: 1.12 0.35 3.16; O 157: 2.73 0.65 0.10; O 105: -2.39 -1.43 -0.14; In 46: -3.57 1.59 1.72; O 151: -0.62 -0.75 -2.66; O 100: 0.61 -2.18 1.77; O 75: -3.01 3.52 2.77; O 124: -0.70 2.10 -2.20; O 132: 1.80 0.22 -3.00; O 120: 2.01 -2.33 -1.78; O 80: -0.64 4.58 -0.32; O 136: 2.15 3.52 0.58; O 178: -1.20 2.78 5.29; O 84: 0.15 5.25 2.66; O 144: -0.39 -3.85 -0.36", "atoms": [{"line": "O 1s of atom 162", "is": "a hydroxyl's O", "neighbours_(and_how_many_O_each_metal_has)": "In at 2.15 Å (5 O), In at 2.17 Å (5 O), In at 2.52 Å (6 O); H at 0.989 Å", "from_the_defect_Å": 0.99, "in_the_perfect_film": "In at 2.03 Å (5 O), In at 2.06 Å (6 O), In at 2.12 Å (6 O)", "moved_from_there_Å": 0.56, "initial-state_shift_in_r²SCAN_eV": 0.84, "of_which_the_change_from_the_perfect_film_eV": 1.53, "shift_with_the_hole_eV": {"r²SCAN": 1.49, "LAK": 1.63, "HSE06": 1.48}}, {"line": "In 3d of atom 53", "is": "the nearest metal to an H on metal", "neighbours": "O at 2.05, 2.06, 2.19 and 2.48 Å; H at 1.82 Å; nearest metal In at 3.14 Å", "from_the_defect_Å": 1.82, "in_the_perfect_film": "O at 2.06, 2.06, 2.06, 2.21 and 2.36 Å; nearest metal In at 3.10 Å", "moved_from_there_Å": 0.06, "initial-state_shift_in_r²SCAN_eV": 0.87, "of_which_the_change_from_the_perfect_film_eV": 0.52, "shift_with_the_hole_eV": {"r²SCAN": 0.67, "LAK": 0.67, "HSE06": 0.71}}], "other_atoms_within_4_Å": {"columns": "the atom (and its neighbours), its distance from the defect in Å, its initial-state shift in r²SCAN, and the change in that from the perfect film, in eV", "rows": ["O 112 (In3, was In4) 1.72 0.09 0.42", "In 18 (5 O and 1 H, was 6 O) 2.13 0.37 0.30", "In 17 (4 O and 1 H, was 5 O) 2.39 0.39 0.51", "In 50 (6 O) 2.42 0.01 0.57", "O 90 (In3, was In4) 2.51 0.19 -0.10", "In 28 (5 O) 2.60 0.49 0.26", "In 40 (5 O, was 6 O) 2.62 0.34 0.37", "O 122 (In3) 2.69 -0.16 0.47", "O 157 (In4) 2.74 0.93 0.19", "O 105 (In4) 2.79 0.79 0.33", "In 46 (6 O) 2.81 -0.36 0.04", "O 151 (In4) 2.83 -0.11 0.14", "O 100 (In3) 2.85 0.10 0.59", "O 75 (In4) 3.06 0.53 0.17", "O 124 (In4) 3.12 0.26 0.07", "O 132 (In4) 3.51 -0.07 0.08", "O 120 (In4) 3.55 0.48 -0.01", "O 80 (In4) 3.59 0.68 0.18", "O 136 (In3, was In4) 3.65 0.38 0.01", "O 178 (In4) 3.68 0.04 0.06", "O 84 (In3) 3.78 -0.08 0.21", "O 144 (In3) 3.88 0.08 0.03"]}, "initial-state_shifts_in_r²SCAN_of_the_cell's_106_O_other_than_a_hydroxyl's": {"mean_change_from_the_perfect_film_of_the_16_within_4_Å_eV": 0.18, "greatest_eV": {"here": 0.93, "at_the_same_sites_in_the_perfect_film": 0.74}, "number_over_+0.8_eV": {"here": 2, "at_the_same_sites_in_the_perfect_film": 0}}, "rough_addition_to_the_shifts_beside_the_defect_if_it_were_alone,_with_no_background_or_free_carriers,_as_a_point_charge_in_the_film's_calculated_static_permittivity_eV": 0.31, "mean_seconds_for_one_hole_on_16_vCPUs,_with_the_last_two_starting_from_r²SCAN's_orbitals": {"the start in PBEsol": 238, "r²SCAN": 322, "LAK": 509, "HSE06": 2232}, "run_times": ["r²SCAN ground state, with core levels and field gradients, in VASP, 2 runs (180 to 181 atoms): 550 to 628 s each on 16 vCPUs (AMD EPYC).", "single points with a core hole in r²SCAN, then LAK, then HSE06, in VASP, 2 runs (181 atoms): 3,160 to 3,448 s each on 16 vCPUs (Intel Xeon).", "LAK ground state, with core levels and field gradients, in VASP (181 atoms): 685 s on 16 vCPUs (AMD EPYC).", "HSE06 ground state, with core levels and field gradients, in VASP (181 atoms): 2,740 s on 16 vCPUs (AMD EPYC)."]}